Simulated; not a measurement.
{"formula": "PdPtZn", "space_group": "I4mm", "property": "relaxed structure and formation energy", "method": {"name": "r²SCAN", "program": "our DFT code", "known_error": "On alloys and other crystals with few anions or none in our tests, it missed measured formation enthalpies by 0.05 eV per atom and volumes by 1.5% on average. Its competing phases and elements may have used any of our builds. Put on one zero, their energies agreed within 0.13 meV per atom in nine of ten, but about one magnetic run in fifty ended in another state."}, "notes": ["A learned potential took the relaxation's first steps, and DFT finished it. No distortion of lower symmetry was looked for, except any that an order of spins or orbitals brings, so the crystal may be unstable against one.", "The values with spin–orbit coupling rest on a further run, with no atom moved. All the others leave it out. In our tests on six compounds, our DFT code and VASP differed by 0.01 eV per atom on average in the coupling's effect on the formation energy.", "The hull is built from a list of measured and predicted phases of these elements, in the same method. Most of those were relaxed by a learned potential and then loosely by DFT, which in a few left the potential's cell as it was.", "In our tests the cohesive energies of 22 transition metals missed by 0.4 eV per atom on average, and a compound carries its elements' errors in proportion.", "The states at the Fermi level are averaged over about 0.1 eV.", "The formation energy is relative to fcc Pd (ferromagnetic in r²SCAN, unlike the real metal; the moments lower that metal by about 10 meV per Pd atom), fcc Pt and hcp Zn."], "values": {"formation_energy_eV_per_atom": -0.46, "energy_above_hull_meV_per_atom": 7, "cohesive_energy_eV_per_atom": 4.21, "band_gap_eV": 0.0, "states_at_fermi_level_per_eV_per_atom": 0.35, "unenhanced_sommerfeld_coefficient_mJ_per_K2_per_mol_of_atoms": 0.82, "density_g_per_cm3": 14.15, "volume_Å3_per_atom": 14.35, "magnetic_order": "none", "formation_energy_with_spin_orbit_eV_per_atom": -0.441, "band_gap_with_spin_orbit_eV": 0.0, "states_at_fermi_level_with_spin_orbit_per_eV_per_atom": 0.36, "dimensions_of_bonding": 3, "is_polar": true, "nearest_neighbours_Å": {"Pd–Zn": 2.61, "Pt–Zn": 2.62}, "neighbours": {"Pd": "4 Zn at 2.61 Å, 4 Pt at 2.83 Å and 4 Pd at 2.84 Å [cuboctahedron]", "Pt": "4 Zn at 2.62 Å, 4 Pd at 2.83 Å and 4 Pt at 2.84 Å [cuboctahedron]", "Zn": "4 Pd at 2.61 Å, 4 Pt at 2.62 Å and 4 Zn at 2.84 Å [cuboctahedron]"}, "lowest_mixture_of_other_formulas": [{"formula": "Pd2Zn", "space_group": "Pnma", "share_of_atoms": 0.467, "formation_energy_eV_per_atom": -0.48, "structure_is_from": "the Materials Project"}, {"formula": "Pt3Zn", "space_group": "Pm-3m", "share_of_atoms": 0.267, "formation_energy_eV_per_atom": -0.364, "structure_is_from": "the Materials Project"}, {"formula": "PdPt6Zn5", "space_group": "Immm", "share_of_atoms": 0.267, "formation_energy_eV_per_atom": -0.547, "structure_is_from": "Alexandria"}], "energy_above_that_mixture_meV_per_atom": 7}, "structure": {"cell": {"a": 2.84, "c": 10.676}, "sites": [["Pd", "2a", 0, 0, 0], ["Pt", "2a", 0, 0, 0.3131], ["Zn", "2a", 0, 0, 0.6562]], "relaxed_in": "r²SCAN", "before_relaxation": {"source": "a calculated one from the Alexandria database", "space_group": "I4mm", "cell": {"a": 2.828, "c": 11.11}, "sites": [["Pd", "2a", 0, 0, 0], ["Pt", "2a", 0, 0, 0.3166], ["Zn", "2a", 0, 0, 0.6575]]}}, "notes_on_the_results": {"notes": ["Another structure of this formula, one from OQMD in space group Pm, lies 1 meV per atom above the crystal, which counts as a tie, and has nearly the same volume.", "No lower state came from starting with parallel spins."]}, "run_times": {"relaxation_and_ground_state": ["The learned potential PET-MAD, first guess at the structure, which DFT may not use (3 atoms): 12 s on 4 vCPUs (AMD EPYC).", "Our DFT code, r²SCAN single point, 4 runs (3 atoms): from 7 s (800 k-points, light settings) to 10 s (800 k-points, spin-polarised, light settings) on 4 vCPUs (Intel Xeon), summing to 35 s.", "Our DFT code, r²SCAN relaxation (3 atoms, 972 k-points, 5 steps): 10 s on 4 vCPUs (Intel Xeon).", "Our DFT code, r²SCAN relaxation (3 atoms, 6,561 k-points, 6 steps): 18 s on 16 vCPUs (Intel Xeon).", "Our DFT code, r²SCAN single point with band energies (3 atoms, 1,125 k-points, bands at 387 k-points): 17 s on 4 vCPUs (Intel Xeon).", "Our DFT code, r²SCAN single point with density of states (3 atoms, 3,087 k-points): 19 s on 4 vCPUs (Intel Xeon).", "Our DFT code, r²SCAN+SOC single point with density of states (3 atoms, 3,087 k-points): 19 s on 16 vCPUs (Intel Xeon).", "Together these used 16 vCPU-minutes."]}}